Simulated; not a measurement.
{"material": "amorphous Ti₆₅Nb₃₅ oxide", "family": "optical oxide films and glasses", "design": {"base": "Nb", "second": "Ti", "second_percent": 65, "third": null, "third_percent": 0, "fourth": null, "fourth_percent": 0}, "nominal_atomic_percent": {"Nb": 11.02, "O": 68.5, "Ti": 20.47}, "method": "One cell of this glass, which learned potentials quenched from the melt and DFT then relaxed. One cell's values scatter about the glass's. Springs kept the hot anions from pairing. So fast a quench leaves more disorder than a real glass has, and the composition may really crystallise or unmix. VASP then calculated the cells in r²SCAN+rVV10 at one k-point, without spin. A cell counts as relaxed if no force is over 0.15 eV/Å. A learned potential proposes how the ions follow a strain or a field, and directions in which it slides are pinned. That can leave one cell's modulus a fifth too high. The moduli are Voigt's averages, an upper bound. Neighbours are counted within 1.32 times the cation's usual distance to its three nearest anions, and their means are over the cations. The mean bond length averages each kind of bond's median. The formation energy is from the elements' crystals and molecules, whose runs had their own cutoff and k-meshes, with no correction. The electrons' responses are plain r²SCAN's. The spectrum is of independent electrons on a finer mesh, with the empty bands raised by HSE06's shift. Tauc's line is fitted where α is 30,000 to 200,000 per cm, and no gap is given where it ends well below the cells' lowest transitions. The index is at 633 nm, from ε∞ in a finite field, with that spectrum's dispersion.", "check_against_measurements": {"summary": "Against measurements on dense films and bulk glasses of oxides and oxynitrides, this method's mean error, and its root-mean-square error in a change, were: density 1% low and 5% (45 cases); Young's modulus 18% low and 21% (29 cases); index 1% high and 3% (34 cases); dielectric constant κ 3% low and 37% (76 cases); Tauc gap 13% low and 23% (31 cases, and 1 with no value). Over amorphous materials of all sorts, they were 1% high and 2% for 50 bond lengths, and 1% high and 13% for 53 coordination numbers. No formation energy or thermal conductivity was compared.", "properties": {"density": {"bar": "met", "least_change_taken_as_resolved": "12%"}, "Young's modulus": {"bar": "missed, with an error in a change of 21% (23% among films), against a bar of 11% and 64% for predicting no change", "least_change_taken_as_resolved": "26%"}, "refractive index": {"bar": "missed, with an error in a change of 4.1% among films, against a bar of 3.5% and 19% for predicting no change", "least_change_taken_as_resolved": "7%"}, "dielectric constant κ": {"bar": "missed, with an error in a change of 37% (45% among films), against a bar of 15% and 90% for predicting no change", "least_change_taken_as_resolved": "57%"}, "Tauc gap": {"bar": "missed, with an error in a change of 23%, against a bar of 9% and 39% for predicting no change", "least_change_taken_as_resolved": "26%"}, "mean bond length": {"bar": "missed, with an error in a change of 2.7% among films, against a bar of 2% and 22% for predicting no change", "least_change_taken_as_resolved": "4%"}, "mean coordination number": {"bar": "missed, with an error in a change of 13% (15% among films), against a bar of 10% and 69% for predicting no change", "least_change_taken_as_resolved": "17%"}}}, "atoms_in_the_cell": {"Nb": 10, "O": 67, "Ti": 21}, "density_g_per_cm3": 4.184, "youngs_modulus_gpa": 108.99, "mean_coordination": 5.516, "mean_bond_length_angstrom": 1.944, "formation_energy_ev_per_atom": -3.137, "static_dielectric_constant": 29.717, "refractive_index": 2.371, "tauc_gap_ev": 4.137, "bulk_modulus_gpa": 94.732, "shear_modulus_gpa": 41.655, "electronic_dielectric_constant": 5.292, "hse06_gap_between_levels_at_gamma_ev": 4.144, "failures": [], "structure_from_the_learned_potential": {"cubic_cell_side_angstrom": 10.589, "positions_angstrom": {"Nb": [[7.038, 7.335, 5.044], [0.869, 9.062, 0.823], [4.442, 9.837, 3.934], [7.521, 3.94, 5.745], [6.959, 0.453, 5.435], [2.378, 2.985, 0.136], [1.765, 7.681, 4.292], [8.828, 2.834, 2.901], [1.291, 1.1, 3.18], [7.462, 5.145, 10.281]], "O": [[9.165, 5.398, 6.513], [4.053, 5.498, 6.718], [2.021, 7.924, 10.246], [0.813, 6.762, 5.73], [2.644, 4.355, 9.202], [4.555, 4.375, 3.168], [0.702, 2.547, 9.925], [10.434, 7.305, 0.627], [8.453, 1.355, 8.966], [8.516, 6.031, 1.088], [8.525, 6.649, 9.215], [8.986, 4.091, 9.673], [0.155, 6.156, 3.306], [10.285, 1.966, 3.739], [3.308, 8.568, 4.875], [9.809, 3.886, 1.76], [6.646, 6.947, 3.23], [8.839, 4.368, 4.332], [4.958, 1.803, 1.544], [8.482, 8.744, 1.887], [8.877, 7.616, 4.818], [6.616, 3.325, 10.365], [8.499, 10.198, 4.284], [2.766, 1.784, 7.452], [3.298, 1.598, 10.039], [1.705, 8.126, 2.47], [3.77, 4.082, 0.92], [6.118, 5.687, 8.88], [1.675, 10.427, 10.5], [6.584, 10.276, 1.005], [1.508, 5.242, 0.949], [6.322, 1.32, 7.034], [7.834, 2.12, 4.966], [6.245, 0.29, 3.564], [7.493, 7.38, 7.007], [4.997, 8.752, 2.577], [6.333, 5.55, 5.4], [4.749, 0.583, 5.458], [3.948, 6.68, 1.514], [6.989, 3.336, 2.745], [3.088, 0.192, 3.114], [5.015, 3.211, 8.126], [0.531, 6.144, 8.574], [2.931, 5.949, 4.065], [6.099, 5.306, 1.105], [1.582, 1.187, 5.117], [1.843, 2.419, 1.957], [9.908, 8.547, 7.356], [5.155, 8.395, 8.171], [5.766, 0.853, 9.366], [0.983, 4.043, 5.048], [4.198, 9.402, 0.022], [7.733, 3.435, 7.471], [6.657, 7.545, 0.126], [8.557, 1.272, 1.871], [0.604, 9.231, 4.756], [2.67, 9.683, 8.11], [0.202, 0.495, 8.26], [0.418, 10.374, 2.23], [8.4, 10.358, 6.685], [9.887, 9.443, 10.265], [5.655, 3.318, 5.529], [3.558, 6.589, 9.102], [0.068, 2.952, 7.249], [3.326, 3.247, 5.559], [6.133, 8.95, 5.223], [7.791, 9.098, 9.193]], "Ti": [[1.942, 0.571, 8.771], [4.348, 5.003, 8.372], [10.298, 5.695, 1.64], [6.662, 2.246, 8.772], [6.682, 7.661, 8.599], [3.599, 8.538, 9.186], [3.129, 5.358, 2.252], [9.138, 10.166, 8.466], [5.735, 7.175, 1.673], [7.719, 10.36, 2.398], [9.569, 9.203, 5.48], [1.538, 2.624, 6.141], [5.543, 3.492, 1.687], [4.357, 4.695, 5.038], [4.498, 2.068, 6.602], [9.818, 2.686, 8.809], [1.845, 6.091, 9.765], [10.418, 5.349, 5.027], [5.081, 0.392, 0.358], [9.604, 6.743, 7.702], [8.629, 8.058, 0.247]]}}, "structure_relaxed_by_dft": {"cubic_cell_side_angstrom": 10.606, "positions_angstrom": {"Nb": [[7.071, 7.351, 5.056], [0.871, 9.076, 0.831], [4.464, 9.873, 3.947], [7.535, 3.957, 5.756], [6.982, 0.46, 5.455], [2.379, 2.996, 0.155], [1.788, 7.701, 4.296], [8.833, 2.83, 2.914], [1.295, 1.101, 3.191], [7.463, 5.168, 10.3]], "O": [[9.169, 5.404, 6.505], [4.074, 5.489, 6.739], [2.026, 7.93, 10.275], [0.824, 6.762, 5.722], [2.643, 4.361, 9.219], [4.561, 4.377, 3.169], [0.695, 2.583, 9.967], [10.456, 7.318, 0.633], [8.452, 1.358, 8.991], [8.53, 6.053, 1.077], [8.53, 6.647, 9.221], [8.969, 4.081, 9.695], [0.144, 6.153, 3.3], [10.292, 1.948, 3.736], [3.339, 8.577, 4.873], [9.805, 3.892, 1.77], [6.675, 6.963, 3.241], [8.848, 4.36, 4.34], [4.94, 1.799, 1.53], [8.495, 8.743, 1.882], [8.916, 7.635, 4.848], [6.59, 3.343, 10.385], [8.509, 10.201, 4.287], [2.781, 1.767, 7.447], [3.267, 1.605, 10.029], [1.713, 8.129, 2.475], [3.782, 4.106, 0.909], [6.115, 5.704, 8.9], [1.673, 10.439, 10.514], [6.616, 10.282, 0.982], [1.514, 5.26, 0.939], [6.338, 1.315, 7.057], [7.845, 2.122, 4.975], [6.264, 0.317, 3.57], [7.5, 7.385, 7.018], [5.057, 8.798, 2.584], [6.349, 5.561, 5.401], [4.777, 0.589, 5.467], [3.971, 6.706, 1.541], [6.99, 3.313, 2.741], [3.092, 0.19, 3.13], [5.027, 3.212, 8.129], [0.511, 6.174, 8.58], [2.945, 5.953, 4.073], [6.116, 5.319, 1.119], [1.575, 1.208, 5.128], [1.865, 2.437, 1.983], [9.91, 8.562, 7.356], [5.153, 8.413, 8.186], [5.75, 0.861, 9.39], [0.965, 4.037, 5.039], [4.205, 9.399, 0.031], [7.747, 3.425, 7.476], [6.673, 7.544, 0.11], [8.567, 1.249, 1.889], [0.629, 9.248, 4.761], [2.665, 9.697, 8.131], [0.188, 0.515, 8.297], [0.42, 10.38, 2.236], [8.442, 10.405, 6.691], [9.912, 9.448, 10.259], [5.661, 3.315, 5.521], [3.542, 6.602, 9.1], [0.098, 2.99, 7.297], [3.33, 3.252, 5.569], [6.159, 8.961, 5.222], [7.803, 9.103, 9.194]], "Ti": [[1.953, 0.579, 8.79], [4.341, 5.003, 8.401], [10.316, 5.698, 1.629], [6.664, 2.247, 8.799], [6.679, 7.673, 8.612], [3.595, 8.552, 9.209], [3.144, 5.373, 2.261], [9.152, 10.202, 8.5], [5.762, 7.201, 1.684], [7.728, 10.362, 2.413], [9.607, 9.24, 5.491], [1.544, 2.648, 6.152], [5.551, 3.488, 1.67], [4.381, 4.698, 5.048], [4.502, 2.073, 6.613], [9.841, 2.688, 8.836], [1.834, 6.106, 9.768], [10.43, 5.361, 5.027], [5.104, 0.367, 0.377], [9.596, 6.765, 7.698], [8.645, 8.067, 0.238]]}}, "run_times": ["melt and quench on the learned potential PET-MAD-S 1.6 (with VASP's single points, to correct its pressure), 6 runs (98 to 102 atoms): 5,033 to 8,087 s each on 4 vCPUs (AMD EPYC).", "r²SCAN+rVV10 relaxation in VASP, 6 runs (98 to 102 atoms): 756 to 7,701 s each on 16 vCPUs (AMD EPYC).", "r²SCAN response to a field in VASP, 4 runs (98 to 102 atoms): 1,567 to 8,164 s each on 16 vCPUs (AMD EPYC, Intel Xeon).", "r²SCAN+rVV10 force constants in VASP, 4 runs (98 to 102 atoms): 1,047 to 1,308 s each on 16 vCPUs (AMD EPYC).", "r²SCAN+rVV10 elastic constants in VASP, 6 runs (98 to 102 atoms): 1,153 to 2,201 s each on 16 vCPUs (AMD EPYC, Intel Xeon).", "HSE06 levels in VASP, 4 runs (98 to 102 atoms): 237 to 307 s each on 16 vCPUs (AMD EPYC, Intel Xeon).", "r²SCAN optical spectrum in VASP, 4 runs (98 to 102 atoms): 541 to 1,094 s each on 16 vCPUs (AMD EPYC, Intel Xeon)."]}